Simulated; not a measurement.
{"material": "amorphous Si₉₅Al₅ oxynitride with 24% N", "nominal_atomic_percent": {"Al": 1.81, "N": 15.32, "O": 48.5, "Si": 34.38}, "how_its_cells_were_made": "The learned potential PET-MAD-S 1.6 cooled 6 melts of about 103 atoms (starting temperature 3900 to 4500 K) at 87 to 99 K/ps, with its pressure corrected to DFT's, to 45% of their starting temperature, and then to 300 K in a few ps. VASP, in r²SCAN+rVV10 without spin, then relaxed each glass's atoms and volume at 0 K. Springs kept the hot anions from pairing. So fast a quench leaves more disorder than a real glass has, and the composition may really crystallise or unmix.", "cell": "Number 4 of 6. One cell's values scatter about the glass's.", "atoms_in_the_cell": {"Al": 2, "N": 16, "O": 51, "Si": 36}, "structure": {"method": "A learned potential's quench, last relaxed in r²SCAN+rVV10 by our DFT code.", "cubic_cell_side_angstrom": 11.235, "positions_angstrom": {"Al": [[7.08, 10.69, 6.34], [9.32, 10.11, 4.04]], "N": [[2.97, 4.05, 5.06], [0.17, 4.16, 8.65], [6.94, 3.66, 0.83], [9.12, 1.85, 0.71], [0.61, 1.56, 1.87], [0.11, 10.1, 1.04], [2.43, 3.83, 2.24], [2.21, 0.04, 10.63], [7.51, 4.28, 3.32], [3.48, 1.37, 1.62], [5.91, 3.33, 9.41], [2.53, 8.67, 11.1], [9.54, 8.72, 8.37], [9.25, 4.58, 5.02], [9.83, 4.05, 1.71], [2.72, 6.13, 0.81]], "O": [[2.33, 8.0, 2.73], [9.44, 0.5, 9.63], [5.82, 0.62, 5.52], [0.76, 8.33, 7.44], [8.29, 0.29, 7.26], [10.56, 11.16, 3.48], [9.22, 9.09, 2.58], [6.13, 6.81, 8.08], [1.68, 6.38, 9.51], [3.29, 11.23, 7.95], [2.07, 4.03, 10.57], [0.48, 9.39, 9.73], [9.21, 7.03, 6.34], [9.79, 8.22, 11.23], [9.73, 2.44, 3.51], [7.89, 11.16, 4.58], [5.11, 10.09, 6.69], [3.87, 5.96, 3.26], [8.56, 10.47, 0.48], [9.74, 9.38, 5.57], [5.99, 5.79, 10.56], [4.99, 3.67, 3.16], [3.86, 9.38, 4.44], [2.67, 4.51, 7.91], [1.4, 8.71, 5.0], [6.93, 0.92, 10.38], [3.3, 8.3, 6.8], [7.08, 5.4, 6.03], [1.14, 2.65, 6.34], [1.85, 10.53, 3.05], [8.95, 4.77, 7.75], [4.6, 10.38, 0.37], [5.53, 7.65, 5.59], [4.52, 5.5, 6.51], [5.67, 0.99, 7.99], [10.23, 2.05, 7.7], [4.62, 7.93, 1.47], [7.42, 9.01, 6.65], [7.64, 7.7, 9.95], [6.65, 1.75, 2.98], [4.44, 4.09, 0.43], [7.23, 2.62, 5.43], [10.95, 10.87, 7.68], [1.6, 1.89, 8.76], [5.03, 8.17, 10.11], [3.62, 1.6, 6.14], [2.16, 1.8, 3.98], [4.18, 1.28, 10.06], [9.01, 4.0, 10.24], [9.97, 6.32, 9.57], [1.88, 6.29, 6.14]], "Si": [[3.55, 4.36, 3.46], [2.97, 5.1, 6.4], [4.55, 0.5, 6.9], [2.21, 2.1, 2.36], [5.83, 1.72, 9.44], [9.85, 4.78, 9.1], [1.67, 4.74, 9.17], [11.09, 9.38, 8.26], [1.26, 9.94, 11.0], [5.8, 6.4, 6.59], [2.45, 2.44, 5.41], [8.47, 0.63, 10.92], [2.91, 4.4, 0.69], [2.35, 9.21, 3.8], [10.29, 2.29, 1.93], [8.95, 8.6, 6.73], [3.64, 0.49, 0.3], [4.28, 8.84, 0.15], [5.84, 4.17, 10.8], [1.8, 7.9, 6.33], [2.19, 7.09, 10.83], [6.92, 1.27, 4.5], [6.41, 3.31, 2.44], [9.64, 0.58, 8.03], [2.7, 0.79, 9.2], [6.19, 7.09, 9.68], [9.24, 4.01, 3.33], [8.65, 3.51, 0.51], [3.44, 7.02, 2.13], [7.53, 4.12, 4.98], [8.93, 5.51, 6.34], [0.47, 11.13, 2.39], [9.23, 7.76, 9.78], [4.48, 8.86, 5.85], [9.69, 9.44, 1.08], [0.48, 2.64, 7.82]]}}, "density": {"method": "The volume that VASP's r²SCAN+rVV10 gave after the learned potential's quench.", "known_error": "It was 4% from the measured density (root mean square) in 45 oxide glasses and dense films.", "g_per_cm3": 2.46}, "thermal_conductivity": {"method": "Calculated by the harmonic theory of Allen and Feldman, in r²SCAN+rVV10 without spin, by our plane-wave PAW DFT code. That relaxed the cell's atoms again at its volume, to 0.003 eV/Å, and found its force constants by perturbation theory, at 500 eV and Γ. They were interpolated to 4×4×4 wavevectors, with the long-ranged forces of the Born charges. A mode's diffusivity sums its couplings to the others by the heat flux, and we gave that sum's delta function a Gaussian's standard deviation of 1.5 meV, which is four spacings of the lower half of the modes. The modes have Bose–Einstein statistics, and the structure is frozen at every temperature. Anharmonicity, the long free paths of sound waves, any electrons' heat and a film's interfaces are left out.", "known_error": "It usually reads low, and it failed its check on films. For about 55 bulk oxide glasses at room temperature, it gave a median 0.8 of the measured value, and 0.65 to 1.1 for eight in ten. About a quarter of those were measured as diffusivities, which we multiplied by our own heat capacities. For 19 oxide and nitride films the median was 0.8 too, but that range was 0.5 to 1.6, and it predicted the changes between one laboratory's films no better than assuming none. In–Zn and In–Ga–Zn oxides read 0.45 to 0.75, and no oxide of Hf or Zr could be checked. Other temperatures are nearly unchecked, and the cold values can be much lower still, as Si₃N₄'s was at 100 K.", "at_300_k_w_per_m_k": 1.04, "along_x_y_and_z_at_300_k_w_per_m_k": [0.933, 1.04, 1.14], "by_temperature_w_per_m_k": {"100 K": 0.469, "150 K": 0.686, "200 K": 0.841, "250 K": 0.955, "300 K": 1.04, "400 K": 1.16, "500 K": 1.23, "600 K": 1.27}}, "dielectric_response": {"method": "Perturbation theory in r²SCAN+rVV10 by our DFT code, on a shifted 2×2×2 mesh, with the ions' part from the harmonic modes at Γ. One soft mode can dominate that part in a cell.", "known_error": "These weren't themselves checked against measurements. In 356 oxide cells both constants were a median 2% above those of a method in VASP, whose static constant erred by about 25% against measured oxides. That one was 1.6 to 1.8 times too high for five of nine films with much La or Zr, and only 0.4 to 0.6 of the four highest measured constants, those of Nb₂O₅, SrTa₂O₆, LaLuO₃ and a bismuth borate.", "electronic_dielectric_constant": 2.57, "static_dielectric_constant": 5.0, "mean_born_charges_e": {"Al": 2.85, "N": -2.01, "O": -1.75, "Si": 3.21}}, "run_times": ["r²SCAN+rVV10 relaxation, perturbation theory with a field and Allen–Feldman sums in our DFT code (105 atoms): 433 s on 16 vCPUs (AMD EPYC)."]}